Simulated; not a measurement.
{"formula": "Ag3Sn2Si3P6", "space_group": "I-43m", "property": "core-level binding energy in X-ray photoemission", "of": {"line": "Ag 3d5/2"}, "method": {"name": "HSE06 without the valence electrons' spin–orbit coupling, with a core electron taken out of one atom in a supercell of 28 atoms, and the valence electrons relaxed (ΔSCF)", "program": "dft", "known_error": "In our tests without moments, this calculation in HSE06 put 15 measured lines of elements past Ti too low by 0.4 to 2.8 eV, so only differences between one element's crystals should be set against measurements."}, "notes": ["The hole leaves the supercell charged. The DFT code adds 0.12 eV for its periodic images, with the electrons' permittivity of 20.5 that it gives in r²SCAN.", "Counted from the valence band's top, an energy tells as much of that top as of the atom's charge, and a spectrum that is counted from the Fermi level would lie higher.", "The energies are the calculation's own, with no measured line to set their scale. In the supercell, the DFT code's search for a lower state of the electrons was off. Satellites, vibrations and surfaces are left out."], "caution": "The crystal's structure or ground state is in some doubt; see the notes after the results.", "structure": {"cell": {"a": 10.407}, "sites": [["Ag", "12e", 0.1966, 0, 0], ["Sn", "8c", 0.2053, 0.2053, 0.2053], ["Si", "12d", 0.25, 0.5, 0], ["P", "24g", 0.1257, 0.1257, 0.6266]], "relaxed_in": "r²SCAN", "starting_structure": "a measured one from the Crystallography Open Database"}, "values": {"binding_energy_from_the_valence_band_top_eV": 366.83, "counted_from": "the valence band's top"}, "ground_state": {"method": "r²SCAN", "program": "dft", "energy_above_hull_meV_per_atom": 0, "magnetic_order": "none"}, "notes_on_the_results": {"notes": ["The same calculation in plain r²SCAN gives 369.16 eV. Part of that difference is the core's own, and alike in all of the element's crystals.", "The remaining notes are on the crystal's structure and ground state.", "In r²SCAN, a gap as narrow as this crystal's is often half the real one, or less."]}, "run_times": {"this_property": ["HSE06 single point (28 atoms, 3×3×3 k-mesh): 36 s on 16 vCPUs (AMD EPYC).", "r²SCAN DFPT permittivity and Born charges with their ground state (28 atoms, 4×4×4 k-mesh, 4×4×4 k-mesh for the density and further k-points of its own for the field's response): 2.8 min on 16 vCPUs (AMD EPYC).", "pydefect, image-charge correction: 1 s on 4 vCPUs (Intel Xeon).", "HSE06 ΔSCF core-level binding energy from a ground state and a spin-polarised core-hole run (28 atoms, 3×3×3 k-mesh): 13 min on 16 vCPUs (AMD EPYC).", "r²SCAN single point (28 atoms, 3×3×3 k-mesh): 15 s on 4 vCPUs (AMD EPYC).", "r²SCAN ΔSCF core-level binding energy from a ground state and a spin-polarised core-hole run (28 atoms, 3×3×3 k-mesh): 33 s on 16 vCPUs (AMD EPYC).", "Together these used 4.4 vCPU-hours."]}}